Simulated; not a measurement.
{"formula": "Rb2TiF6", "space_group": "P6_3mc", "property": "pair of antisites", "of": {"defect": "Rb and Ti on each other's sites", "ends_as": "another defect, in which an exchanged atom lies far from the site that it was given", "charge": 0}, "method": {"name": "r²SCAN supercell, relaxed in a fixed cell", "program": "dft", "known_error": "It wasn't checked against measurement; in our tests larger cells changed it by up to 0.52 eV, and may change it by more where the two atoms aren't neighbours or leave their sites."}, "notes": ["Two nearby atoms of unlike elements, from among Rb and Ti, were exchanged in a supercell of 72 atoms that repeats every 11.3 Å, and all atoms were relaxed in the fixed cell.", "Only the neutral defect was calculated, though in a crystal with a gap a charged one may cost less.", "An element's sites are numbered in the order in which the structure lists them.", "The remaining notes are on the crystal's structure and ground state.", "The gap of a halide in r²SCAN is typically 25 to 35% too narrow, by our tests."], "caution": "Some of these results are doubtful; see the notes after them.", "values": {"energy_to_exchange_two_nearby_atoms_eV": 3.97}, "structure": {"cell": {"a": 5.999, "c": 9.617}, "sites": [["Rb", "2a", 0, 0, 0], ["Rb", "2b", "1/3", "2/3", 0.2256], ["Ti", "2b", "1/3", "2/3", 0.8399], ["F", "6c", 0.1818, 0.8182, 0.7347], ["F", "6c", 0.4787, 0.5213, 0.9556]], "relaxed_in": "r²SCAN", "starting_structure": "a calculated one from the Materials Cloud three-dimensional crystals database, as copied in the data set Massive Atomic Diversity"}, "ground_state": {"method": "r²SCAN", "program": "dft", "energy_above_hull_meV_per_atom": 8, "magnetic_order": "none"}, "notes_on_the_results": {"notes": ["The cheapest pair is Rb2–Ti (3.63 Å), whose exchange takes 3.97 eV.", "The exchanged Ti ends 1.1 Å and the exchanged Rb ends 1.5 Å from the site that it was given, so the energy is that of what the swap turns into, and not of a plain pair of antisites. The distances that shorten by 0.4 Å or more, to under 3.6 Å, are 1 Rb–Rb from 3.79 to 3.31 Å, 4 F–Ti from 2.99 to 1.81 Å, 1 F–Ti from 4.18 to 1.85 Å, 2 F–Ti from 3.00 to 2.07 Å, 1 F–Rb from 5.14 to 3.23 Å, 1 F–Rb from 5.41 to 3.31 Å and 27 more, which may include new bonds. In all, 1 Ti, 2 Rb and 9 F move by 0.7 to 2.7 Å.", "The crystal's gap in r²SCAN is 5.59 eV, and the swap leaves 12.0 electrons in it, about 1.7 eV above the valence band, and 4.0 empty states in it, about 5.1 eV above the valence band. Further empty levels lie down to about 0.3 eV under the conduction band, and further filled levels lie up to about 0.2 eV above the valence band.", "A learned potential (PET-OMat) gave DFT its first guess. It also pushed the atoms around this pair to look for other minima, and the lowest that it reached in that way led DFT to the form that counts. Also relaxed: Rb2–Ti (3.63 Å) from its first guess, 0.76 eV higher. Further pairs were relaxed only with that potential, which can't rule out Rb1–Ti (3.79 Å) and Rb2–Ti (3.71 Å).", "The remaining notes are on the crystal's structure and ground state.", "The crystal lies 8 meV per atom above another structure of this formula, one built by analogy with a form of Rb₂HfF₆, in space group P-3m1."]}, "run_times": {"this_property": ["The learned potential PET-OMat, relaxations of a supercell with an antisite pair (72 atoms, 3 defect positions): 3.3 min on 16 vCPUs (AMD EPYC).", "r²SCAN relaxation in a fixed cell, 3 runs (72 atoms, 4 k-points): from 21 s (7 steps) to 59 s (16 steps) on 16 vCPUs (AMD EPYC), summing to 1.8 min.", "r²SCAN single point, 5 runs (72 atoms): from 18 s (4 k-points, spin-polarised) to 36 s (16 k-points) on 16 vCPUs (AMD EPYC), summing to 2.1 min.", "r²SCAN single point, 2 runs (18 atoms): 9 s (16 k-points) and 13 s (64 k-points) on 4 vCPUs (AMD EPYC).", "Together these used 1.9 vCPU-hours.", "Its runs, timed or not, include those on the perfect crystal."]}}